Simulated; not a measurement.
{"formula": "ZnAl4O7", "space_group": "C2/c", "property": "Seebeck coefficient against doping and temperature", "of": {"carriers": "holes"}, "method": {"name": "Boltzmann equation at a constant relaxation time, on HSE06's bands with spin–orbit coupling", "program": "The DFT code and BoltzTraP2 26.3.1", "known_error": "In our only tests with gaps over 1 eV in r²SCAN, on three oxides and TiCoSb, whose gaps reach 2.2 eV, it fell short of all 14 measured coefficients, typically by a third. Our tests had bands that were fitted to HSE06's levels at fewer k-points."}, "notes": ["Each mass is that of one parabolic band with as many holes and the same conductivity or Seebeck coefficient.", "The values without an axis are for grains of all orientations side by side. In so low a symmetry the axes are the conductivity's principal ones, which are found anew at each doping and temperature.", "While one sign of carrier conducts, the coefficient depends on how the relaxation time changes with energy, and not on its length. The second set of values has scattering in proportion to the density of states, which in doped crystals missed measurements by more, nearly always falling short, and sometimes had the wrong sign.", "Doping only moves the Fermi level in the static crystal's bands, which is crude at 10²¹ per cm³. Phonon drag and polarons are left out, and whether the crystal can be so doped or so heated isn't calculated.", "The remaining notes are on the crystal's structure and ground state.", "The gap in r²SCAN is typically 20 to 30% too narrow, by our tests."], "caution": "Some of these results are doubtful; see the notes after them.", "values": {"net_doping_per_cm3": [1e+18, 1e+19, 1e+20, 1e+21], "seebeck_coefficient_microvolt_per_K": {"300 K": [722, 524, 330, 159], "600 K": [821, 622, 424, 230], "900 K": [866, 667, 469, 273]}, "seebeck_coefficient_with_scattering_by_density_of_states_microvolt_per_K": {"300 K": [622, 424, 229, 53], "600 K": [741, 543, 345, 154], "900 K": [808, 610, 412, 219]}, "seebeck_coefficient_by_axis_microvolt_per_K": {"best conducting": {"300 K": [709, 511, 317, 147], "600 K": [815, 616, 419, 226], "900 K": [866, 668, 470, 274]}, "second": {"300 K": [746, 548, 353, 178], "600 K": [826, 628, 430, 233], "900 K": [863, 665, 466, 268]}, "third": {"300 K": [732, 534, 340, 166], "600 K": [828, 630, 432, 237], "900 K": [868, 670, 472, 274]}}, "conductivity_over_relaxation_time_1e18_per_ohm_m_s": {"300 K": [0.0042, 0.042, 0.4, 3.0], "600 K": [0.002, 0.019, 0.19, 1.7], "900 K": [0.0014, 0.014, 0.14, 1.3]}, "conductivity_over_relaxation_time_by_axis_1e18_per_ohm_m_s": {"best conducting": {"300 K": [0.0072, 0.072, 0.69, 5.0], "600 K": [0.0031, 0.031, 0.31, 2.7], "900 K": [0.0022, 0.022, 0.21, 2.0]}, "second": {"300 K": [0.0031, 0.031, 0.3, 2.5], "600 K": [0.0016, 0.016, 0.16, 1.5], "900 K": [0.0011, 0.011, 0.11, 1.1]}, "third": {"300 K": [0.0022, 0.022, 0.21, 1.7], "600 K": [0.0011, 0.011, 0.11, 1.0], "900 K": [0.0008, 0.008, 0.08, 0.75]}}, "fermi_level_below_the_valence_band_top_eV": {"300 K": [-0.15, -0.09, -0.03, 0.03], "600 K": [-0.39, -0.27, -0.15, -0.03], "900 K": [-0.64, -0.46, -0.28, -0.1]}, "conductivity_mass_in_electron_masses": {"300 K": [6.8, 6.8, 7.1, 9.3], "600 K": [14, 14, 15, 16], "900 K": [21, 21, 21, 22]}, "seebeck_mass_in_electron_masses": {"300 K": [5.9, 5.9, 6.0, 6.7], "600 K": [6.3, 6.3, 6.3, 6.2], "900 K": [6.0, 6.0, 5.9, 5.9]}, "highest_power_factor_over_relaxation_time_1e10_W_per_m_K2_s": {"300 K": 7.8, "600 K": 9.3, "900 K": 9.5}, "doping_at_that_power_factor_per_cm3": {"300 K": 9e+20, "600 K": 1e+21, "900 K": 1e+21}, "seebeck_coefficient_at_that_power_factor_microvolt_per_K": {"300 K": 170, "600 K": 230, "900 K": 273}, "gap_of_these_bands_eV": 5.85}, "structure": {"cell": {"a": 12.597, "b": 8.923, "c": 5.134, "beta": 109.3}, "sites": [["Zn", "4e", 0, 0.18, 0.25], ["Al", "8f", 0.1127, 0.4368, 0.6646], ["Al", "8f", 0.1564, 0.087, 0.8236], ["O", "4e", 0, 0.4706, 0.25], ["O", "8f", 0.108, 0.2434, 0.61], ["O", "8f", 0.1091, 0.0705, 0.1068], ["O", "8f", 0.1957, 0.4419, 0.0324]], "relaxed_in": "r²SCAN", "starting_structure": "a guess, made by putting other elements into another crystal's structure, and relaxing or resizing it with learned potentials"}, "ground_state": {"method": "r²SCAN", "program": "dft", "energy_above_hull_meV_per_atom": 88, "magnetic_order": "none"}, "notes_on_the_results": {"notes": ["The holes are so heavy that they may hop rather than move in bands, which the calculation assumes.", "HSE06's levels were calculated at every k-point. A rough fit to them, from r²SCAN's bands, served only to choose the first of those k-points.", "The bands have a gap of 5.85 eV, against a gap of 4.69 eV in r²SCAN with spin–orbit coupling.", "Within 0.3 eV of their top, the valence bands have maxima at Γ (one valley), at the zone-boundary point k = (0.5, 0.5, −0.5) (2 valleys, 0.06 eV lower), at the zone-boundary point k = (0.5, 0.5, −0.5) (2 valleys, 0.18 eV lower), at a point near k = (0.67, 0, −0.05) (2 valleys, 0.19 eV lower) and further off at other points. Here k is in the reciprocal axes of the conventional cell. Valleys with a barrier of under 15 meV between them count as one. Where two bands cross, the interpolation can make the crossing look like a valley.", "The sums count the calculated bands' states within 1.2 eV of the band edges, with BoltzTraP2's limit on the Fermi function's argument (fd._FD_XMAX) set to 60. For the second set, our script finds the mean squared velocity at each energy in bins of 0.005 meV, on up to eight randomly shifted k-meshes.", "BoltzTraP2 interpolated the bands from 118 k-points that symmetry leaves distinct, and misses further points near the edges by about 4 meV. As a check, the sums were repeated with those further points in the interpolation, with other random shifts. That changes the given tables of Seebeck coefficients and conductivities by 9% or less, with a coefficient's size taken as at least 86 μV/K and at most 500.", "The highest power factor is sought among the dopings of 10¹⁷ to 10²¹ per cm³ that give the coefficient the carriers' own sign, and leave the Fermi level within 0.5 eV of the gap. At 600 and 900 K it is still rising at one of those limits."]}, "run_times": {"this_property": ["r²SCAN+SOC single point with band energies, 5 runs (24 atoms, 36 k-points): from 13 s (bands at 8 k-points) to 35 s (bands at 68 k-points) on 16 vCPUs (AMD EPYC), summing to 1.9 min.", "Gaussian-process model of a hybrid's correction to the bands, 5 runs: 1 to 2 s each on 4 vCPUs (AMD EPYC), summing to 9 s.", "HSE06+SOC single point with band energies, 4 runs (24 atoms, 18 k-points, light settings): from 89 s to 1.8 min (both of those: bands at 12 k-points) on 16 vCPUs (AMD EPYC), summing to 6.3 min.", "HSE06+SOC single point with band energies, 2 runs (24 atoms, 18 k-points, bands at 73 k-points, light settings): 7.0 to 19 min each on 16 vCPUs (Intel Xeon).", "BoltzTraP2, band interpolation and Boltzmann transport, 2 runs (24 atoms, 14 bands): 31 s (146 irreducible k-points) and 33 s (118 irreducible k-points) on 4 vCPUs (AMD EPYC).", "BoltzTraP2, band interpolation and search for valleys (24 atoms, 14 bands, 118 irreducible k-points): 4 s on 4 vCPUs (AMD EPYC).", "Together these used 9.2 vCPU-hours."]}}